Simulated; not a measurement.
{"formula": "Na2MgNiF6", "space_group": "P2_1/c", "property": "Bader charges", "method": {"name": "r²SCAN+U (U = 2.4 eV on Ni), with Bader's analysis of the density", "program": "our DFT code", "known_error": "In our tests on over 100 crystals, our DFT code's and VASP's mean charges of an element differed by 0.01 e in the median, and by about 0.3 e at most, in perchlorates, where our DFT code's match a calculation with all the electrons."}, "notes": ["A Bader charge is not an oxidation state: in a salt it's usually smaller, and in an alloy it also counts how the atoms share the space.", "Our own script averages the atoms' charges, and gives any maximum of the density on a bond between two like atoms of a non-metal or metalloid to those atoms.", "The remaining notes are on the crystal's structure and ground state.", "In our tests on five chlorides and bromides, the gap in r²SCAN with a U was up to 1.5 eV too narrow. We have tested no fluoride, whose gap may be several eV too narrow.", "r²SCAN+U can choose the wrong magnetic order, or give one to a crystal that really has none."], "caution": "The crystal's structure or ground state is in some doubt; see the notes after the results.", "values": {"mean_charges_e": {"Na": 0.91, "Mg": 1.79, "Ni": 1.49, "F": -0.85}, "mean_basin_volumes_Å3": {"Na": 8.0, "Mg": 4.4, "Ni": 8.6, "F": 13.8}}, "structure": {"cell": {"a": 5.326, "b": 5.509, "c": 9.303, "beta": 124.8}, "sites": [["Na", "4e", 0.2658, 0.0565, 0.75], ["Mg", "2a", 0, 0, 0], ["Ni", "2d", 0.5, 0, 0.5], ["F", "4e", 0.148, 0.0333, 0.2482], ["F", "4e", 0.2493, 0.7042, 0.0526], ["F", "4e", 0.3511, 0.2003, 0.052]], "relaxed_in": "r²SCAN+U (U = 2.4 eV on Ni)", "starting_structure": "a calculated one from the Alexandria database"}, "ground_state": {"method": "r²SCAN+U", "program": "our DFT code", "energy_above_hull_meV_per_atom": 3, "magnetic_order": "antiferromagnetic", "kind_of_order_is_decided_in_this_method": false}, "notes_on_the_results": {"notes": ["The remaining notes are on the crystal's structure and ground state.", "The magnetic order is undecided, since the lowest states are too close to rank with confidence.", "The gap depends on the order: in r²SCAN+U and on the same k-points, another state, with a net moment of 2.0 μB per formula unit, has a gap that is 0.08 eV narrower."]}, "run_times": {"this_property": ["Our DFT code, r²SCAN+U single point with Bader charges (20 atoms, 200 k-points, spin-polarised): 84 s on 16 vCPUs (Intel Xeon)."]}}